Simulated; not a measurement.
{"series": "Zr(N(CH3)2)4* → Zr(N(CH3)2)3* + N(CH3)2*, on the clean faces of conductors", "what_changes": "the face", "about": "These values are gathered from the members' own records, and the series may have further members that aren't given here. A pair of members is compared in the methods that have both. The methods disagree on it if two put it in opposite orders, each by more than any stated margin, and it's otherwise too close to tell if one is within that margin. Signs are counted likewise. A percentage is null where the mean size is within the margin. Agreement between methods doesn't show that they're right.", "quantities": [{"quantity": "the reaction's energy, in eV", "methods_and_checks": ["Plane-wave PAW DFT. rev-vdW-DF2 made the structures and vibrations, from starts that learned potentials proposed, and r²SCAN+rVV10, optB88-vdW and RPBE are single points on those structures. optB88-vdW is close kin to rev-vdW-DF2, so their agreement shows little, and RPBE has no dispersion, so it binds large fragments too weakly. A star marks what is adsorbed. Each fragment is alone in its cell on a clean face, where a film that grows is crowded and rough. Energies are electronic, with no zero-point energy unless they say so. Against 9 binding energies of H, O and small molecules on Ru, Rh and Ir, derived from measurements, the mean absolute error was 0.33 eV (29% of the mean size) in rev-vdW-DF2, 0.49 (43%) in r²SCAN+rVV10, 0.33 (29%) in optB88-vdW and 0.29 (25%) in RPBE. In rev-vdW-DF2, all of them were too strong. RPBE's error is mostly that of NH₃ and two alkanes, which it binds too weakly or not at all. In rev-vdW-DF2, 7 differences between them of over 0.2 eV (0.61 on average) were 25% off, and 100% had the right sign. So rev-vdW-DF2 missed our pass mark (0.2 eV and 25%, with differences under 50% off and 85% right in sign). Trends between faces are barely tested. No measured case had a halogen, a precursor or a large ligand, or was on Mo or a compound. In all 26 whole reactions that were checked against tabulated enthalpies (of metal halides, carbonyls and RuO₄), all four methods put the way from the gaseous precursor to the film too far uphill, by a mean 1.6 to 1.9 eV a molecule (47% to 57% of the mean size). Their spread doesn't show this error, and how it's shared among the steps is unknown."], "members": [{"member": "D0₂₃-ZrAl₃(110)", "rev-vdW-DF2": -1.14, "r²SCAN+rVV10": -1.2, "optB88-vdW": -1.04, "RPBE": -1.29}, {"member": "ZrSi₂(021)", "rev-vdW-DF2": -1.02, "r²SCAN+rVV10": -1.01, "optB88-vdW": -0.9, "RPBE": -0.95}], "agreement": {"margin": 0.05, "all methods but RPBE": {"on_each_member's_sign": {"agree": 2, "disagree": 0}, "on_each_pair's_order": {"agree": 1, "disagree": 0}}, "all methods": {"on_each_member's_sign": {"agree": 2, "disagree": 0}, "on_each_pair's_order": {"agree": 1, "disagree": 0}}, "r²SCAN+rVV10 against rev-vdW-DF2": {"on_each_member's_sign": {"agree": 2, "disagree": 0}, "on_each_pair's_order": {"agree": 1, "disagree": 0}, "mean_difference": -0.025, "mean_absolute_difference_as_percent_of_the_mean_size": 3.2, "mean_absolute_difference_in_changes_between_members_as_percent_of_their_mean_size": 58.3}, "optB88-vdW against rev-vdW-DF2": {"on_each_member's_sign": {"agree": 2, "disagree": 0}, "on_each_pair's_order": {"agree": 1, "disagree": 0}, "mean_difference": 0.11, "mean_absolute_difference_as_percent_of_the_mean_size": 10.2, "mean_absolute_difference_in_changes_between_members_as_percent_of_their_mean_size": 16.7}, "RPBE against rev-vdW-DF2": {"on_each_member's_sign": {"agree": 2, "disagree": 0}, "on_each_pair's_order": {"agree": 1, "disagree": 0}, "mean_difference": -0.04, "mean_absolute_difference_as_percent_of_the_mean_size": 10.2, "mean_absolute_difference_in_changes_between_members_as_percent_of_their_mean_size": 183.3}}}, {"quantity": "the barrier, as the rise from the reactants to the highest of them, the top and the products, in eV", "methods_and_checks": ["Plane-wave PAW DFT. rev-vdW-DF2 made the structures and vibrations, from starts that learned potentials proposed, and r²SCAN+rVV10, optB88-vdW and RPBE are single points on those structures. optB88-vdW is close kin to rev-vdW-DF2, so their agreement shows little, and RPBE has no dispersion, so it binds large fragments too weakly. A star marks what is adsorbed. Each fragment is alone in its cell on a clean face, where a film that grows is crowded and rough. Energies are electronic, with no zero-point energy unless they say so. Against 15 barriers of small molecules on Ru, Rh, Ir and NiAl, derived from measurements (three are those of functionals that match molecular beams, one of them RPBE), the mean absolute error was 0.41 eV (46% of the mean size) in rev-vdW-DF2, 0.50 (55%) in r²SCAN+rVV10, 0.35 (39%) in optB88-vdW and 0.16 (18%) in RPBE. On average rev-vdW-DF2 put the 7 from the gas 0.56 eV (77%) too low, the 5 splittings on the surface 0.29 eV (31%) too low and the 3 recombinations 0.28 eV (22%) too high. In rev-vdW-DF2, 29 differences between them of over 0.2 eV (0.87 on average) were 58% off, and 86% had the right sign. So rev-vdW-DF2 missed our pass mark (0.2 eV and 25%, with differences under 50% off and 85% right in sign). RPBE met it. Trends between faces are barely tested. No measured case had a halogen, a precursor or a large ligand, or was on Mo or a silicide. In all 26 whole reactions that were checked against tabulated enthalpies (of metal halides, carbonyls and RuO₄), all four methods put the way from the gaseous precursor to the film too far uphill, by a mean 1.6 to 1.9 eV a molecule (47% to 57% of the mean size). Their spread doesn't show this error, and how it's shared among the steps is unknown."], "members": [{"member": "D0₂₃-ZrAl₃(110)", "rev-vdW-DF2": 0.17, "r²SCAN+rVV10": 0.13, "optB88-vdW": 0.21, "RPBE": 0.27}, {"member": "ZrSi₂(021)", "rev-vdW-DF2": 0.34, "r²SCAN+rVV10": 0.35, "optB88-vdW": 0.33, "RPBE": 0.17}], "agreement": {"margin": 0.05, "all methods but RPBE": {"on_each_member's_sign": {"agree": 2, "disagree": 0}, "on_each_pair's_order": {"agree": 1, "disagree": 0}}, "all methods": {"on_each_member's_sign": {"agree": 2, "disagree": 0}, "on_each_pair's_order": {"agree": 0, "disagree": 1}}, "r²SCAN+rVV10 against rev-vdW-DF2": {"on_each_member's_sign": {"agree": 2, "disagree": 0}, "on_each_pair's_order": {"agree": 1, "disagree": 0}, "mean_difference": -0.015, "mean_absolute_difference_as_percent_of_the_mean_size": 9.8, "mean_absolute_difference_in_changes_between_members_as_percent_of_their_mean_size": 29.4}, "optB88-vdW against rev-vdW-DF2": {"on_each_member's_sign": {"agree": 2, "disagree": 0}, "on_each_pair's_order": {"agree": 1, "disagree": 0}, "mean_difference": 0.015, "mean_absolute_difference_as_percent_of_the_mean_size": 9.8, "mean_absolute_difference_in_changes_between_members_as_percent_of_their_mean_size": 29.4}, "RPBE against rev-vdW-DF2": {"on_each_member's_sign": {"agree": 2, "disagree": 0}, "on_each_pair's_order": {"agree": 0, "disagree": 1}, "mean_difference": -0.035, "mean_absolute_difference_as_percent_of_the_mean_size": 52.9, "mean_absolute_difference_in_changes_between_members_as_percent_of_their_mean_size": 158.8}}}]}